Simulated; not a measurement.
{"subject": "A step of wet etching: the Ge–O bond of GeF₃–OGe(OH)₃, attacked in water by HF with H₃O⁺, with 3 further water molecules", "context": "The cluster is a free molecule that stands for one site of GeO₂, with no lattice to hold it. The etchant is met in acidified HF. Clusters and etchants are crossed systematically, so this needn't be a workable etch, and one step's rate isn't a film's etch rate.", "cluster_smiles": "[OH][Ge]([OH])([OH])[O:2][Ge:1]([F])([F])[F]", "etchant_smiles": "[FH:3].[OH3+]", "numbered_atoms": "1 is the centre, 2 leaves it, and 3 or an atom like it attacks. Protons on N, O, S and halogens are free to move, so the names are of the starting forms.", "total_charge": 1, "method": {"search": "A learned potential (OrbMol-v2), with a correction for the solvent that we fitted to DFT, searched at random for the complexes, intermediates and saddles, with protons passing directly or by way of the other molecules. It kept only paths on which the named etchant breaks the named bond, though a water may bind the centre too, and which leave the cluster's other bonds whole. So an attack by another of the molecules, on another bond or on a capping group may be faster. Most of that search ran on a quicker network that we taught to copy the potential, which then refined the lowest. All structures are closed shells, so no path by way of radicals, or of the solid's own electrons and holes, was searched.", "structures_and_vibrations": "B3LYP-D4 in PySCF, in a C-PCM continuum of water with SMD's radii (but at least 2 Å for metals), then converged the lowest candidates, followed each saddle downhill to both its ends by relaxations in short steps, and gave the vibrations, by differences of its forces. Its basis is def2-SVP on H to F, and def2-TZVP on heavier atoms without the main groups' f functions, with diffuse functions on N, chalcogens and halogens. Every structure, vibration and energy here is from DFT or beyond. ", "energies": "Final energies are single points by PySCF, in the def2-TZVPD basis with density fitting, in SMD's continuum of water at 25 °C, with SMD18's radii for Br and I and at least 2 Å for each metal. Elements past Kr have def2's scalar-relativistic core potentials, and there is no other relativity, no spin–orbit coupling and no counterpoise correction. The second continuum is C-PCM, with 1.2 times the van der Waals radii (1.32 Å for H, and at least 2.4 Å for metals) and no surface tensions. The values in a vacuum are on the same structures. There most ions with two or more negative charges don't bind their last electrons, which only the basis holds in. CCSD(T) is a composite estimate of its basis limit in a vacuum, with ωB97M-V's solvation energy added: Hartree–Fock in quadruple zeta, MP2's correlation extrapolated from triple and quadruple zeta (both by PySCF), and Psi4's DLPNO-CCSD(T) less its local MP2 in triple zeta, with its normal cut-offs, but for a tight one on pairs and looser ones on triples. The bases are jun-cc-pV(n+d)Z for H, B to F and Al to Cl, cc-pwCVnZ for the d block, and aug-cc-pwCVnZ less its highest diffuse shell for the heavier p block, with core potentials from Cu on. The d block's outer cores and the heavier p block's d shells are correlated, and other cores are frozen. On 14 small reactions of ours, the local approximation was 0.014 eV (0.6% of their mean size) from canonical CCSD(T) on average, and at most 0.04 eV (3%), and bound every complex a little too weakly.", "charges_and_bond_orders": "Charges, Wiberg's bond orders (both in intrinsic atomic orbitals) and frontier levels are ωB97M-V's in SMD. Atoms are numbered by their lines in that point's own structure, and angles are in degrees.", "free_energies": "A free energy adds to each method's energy the zero-point and thermal terms of a rigid rotor and harmonic oscillator, with Grimme's free-rotor entropy for soft modes, at 1 mol/L. Each state is the lowest arrangement that was found for it, with no symmetry number or entropy of conformers, so values are for one bond. Changes of conformer and of hydrogen bonds, the moves of protons away from an intermediate's centre or within the reactants' and products' complexes, and a metal's uptake of water are all taken to be fast.", "barriers_and_rates": "The barrier is the largest rise in free energy along the path, from the separate reactants, their complex, or any intermediate that is reached before that rise's top. B3LYP-D4, with estimated thermal terms, judges which minima off the path are so reached. But where such a minimum seemed deep enough to raise the barrier, and its way in lay within about 30 kJ/mol of that top, ωB97M-V at 25 °C settles it for all methods. Every method's barrier is along the path that is lowest by ωB97M-V, which needn't be its own lowest. Rates are Eyring's, with no tunnelling or recrossing. The continuum is that of pure water at 25 °C at every temperature, which is a rough stand-in for a hot or concentrated bath, and its own entropy is counted in the energy. Bringing molecules together costs a gas's entropy here, so a barrier from the separate reactants probably grows too fast with temperature, by roughly 15 kJ/mol in 100 K, and these rates give no reliable activation energy."}, "known_errors": "These calculations missed their check against measurements, in every method. On 31 measured rates of molecules in water, ωB97M-V's barriers are 13 kJ/mol (17%) off on average, which is over a hundredfold in rate. It orders 49 of 53 clearly different pairs of molecules' rates rightly, but its differences are about as far off as the measured ones are large. Against 19 etch rates of Si, Ge and their compounds, each taken as one site's barrier, it's 27 kJ/mol (30%) off, and orders only 16 of 21 clear pairs rightly, so it doesn't predict selectivities. Its 22 activation energies are 30 kJ/mol (51%) too low on average. No molecule tested an oxidation, fluoride's attack on Si, or any bond of Si or Ge but Si–O, and nothing tested HfO₂, ZrO₂, a low-k film or any III–V compound but AlN. In our own tests, three new searches in place of the one, with an earlier and less thorough way of following them up, moved 102 barriers by 4 kJ/mol (6%) on average, 13 of them by over 10, and by at most 26. Converging and vibrating the structures again in a triple-zeta basis on every atom moved 21 smaller cases' barriers by 1.2 kJ/mol (1.4%) on average, and by at most 4. The forces leave out the grid's response. Adding it, on a finer grid, moved 34 structures' free energies by 0.3 kJ/mol on average (0.4% of a typical barrier), and by at most 3.", "separate_reactants": {"about": "The zero of every level is the cluster alone at 1 mol/L, and the etchant together with its waters at 1 mol/L, each in the continuum. That leaves out the coming together of HF and H₃O⁺ from a dilute bath, whose free energy is +21 kJ/mol by ωB97M-V at 1 mol/L, from three waters round each.", "cluster": {"centre": "Ge6", "centre's_charge": 2.01, "centre's_neighbours": [{"atoms": "Ge6–O5", "group": "O(Ge), which leaves", "length_ang": 1.719, "bond_order": 0.86, "charge": -0.92, "hydrogen_bonds_accepted": 0}, {"atoms": "Ge6–F7", "group": "F", "length_ang": 1.729, "bond_order": 0.68, "charge": -0.54, "hydrogen_bonds_accepted": 0, "angle_from_the_leaving_atom": 109}, {"atoms": "Ge6–F8", "group": "F", "length_ang": 1.732, "bond_order": 0.67, "charge": -0.54, "hydrogen_bonds_accepted": 0, "angle_from_the_leaving_atom": 114}, {"atoms": "Ge6–F9", "group": "F", "length_ang": 1.732, "bond_order": 0.67, "charge": -0.54, "hydrogen_bonds_accepted": 0, "angle_from_the_leaving_atom": 114}], "highest_filled_eV": -11.816, "lowest_empty_eV": -0.016}, "etchant_with_its_waters": {"molecules": "HF + H₃O⁺ + 3 H₂O", "highest_filled_eV": -12.274, "imaginary_modes_counted_as_real_per_cm": ["30i"]}}, "mechanism": "associative: the centre takes a new group, and the bond breaks afterwards", "lowest_path_found": [{"point": "the reactants' complex", "molecules": "Ge₂H₃O₄F₃ + HF + H₃O⁺ + 3 H₂O", "free_energy_at_25_C_kJ_per_mol": {"ωB97M-V": 27.4, "PBE0-D3(BJ)": 22.6, "r²SCAN-D4": 22.9, "LC-ωPBE-D3(BJ)": 29.3, "ωB97M-V in C-PCM": 48.5}, "energy_without_thermal_terms_by_ωB97M-V_kJ_per_mol": -45.7, "centre": "Ge6", "centre's_charge": 2.0, "centre's_neighbours": [{"atoms": "Ge6–O5", "group": "O(Ge), which leaves", "length_ang": 1.727, "bond_order": 0.84, "charge": -0.91, "hydrogen_bonds_accepted": 1}, {"atoms": "Ge6–F7", "group": "F", "length_ang": 1.727, "bond_order": 0.69, "charge": -0.53, "hydrogen_bonds_accepted": 0, "angle_from_the_leaving_atom": 109}, {"atoms": "Ge6–F8", "group": "F", "length_ang": 1.73, "bond_order": 0.68, "charge": -0.54, "hydrogen_bonds_accepted": 0, "angle_from_the_leaving_atom": 113}, {"atoms": "Ge6–F9", "group": "F", "length_ang": 1.728, "bond_order": 0.68, "charge": -0.54, "hydrogen_bonds_accepted": 0, "angle_from_the_leaving_atom": 114}]}, {"point": "saddle 1", "what": "Between the two ends of its descents, Ge6–O12 forms.", "unstable_mode_per_cm": "78i", "that_mode_mostly_changes": ["Ge6–O12"], "free_energy_at_25_C_kJ_per_mol": {"ωB97M-V": 25.9, "PBE0-D3(BJ)": 25.3, "r²SCAN-D4": 25.1, "LC-ωPBE-D3(BJ)": 29.5, "ωB97M-V in C-PCM": 41.0}, "energy_without_thermal_terms_by_ωB97M-V_kJ_per_mol": -42.8, "note": "By ωB97M-V, with the thermal terms, it lies under a neighbouring minimum, and so is no barrier from that side.", "centre": "Ge6", "centre's_charge": 2.0, "centre's_neighbours": [{"atoms": "Ge6–O5", "group": "O(Ge), which leaves", "length_ang": 1.715, "bond_order": 0.86, "charge": -0.91, "hydrogen_bonds_accepted": 0}, {"atoms": "Ge6–F7", "group": "F", "length_ang": 1.728, "bond_order": 0.68, "charge": -0.54, "hydrogen_bonds_accepted": 0, "angle_from_the_leaving_atom": 110}, {"atoms": "Ge6–F8", "group": "F", "length_ang": 1.73, "bond_order": 0.68, "charge": -0.54, "hydrogen_bonds_accepted": 0, "angle_from_the_leaving_atom": 115}, {"atoms": "Ge6–F9", "group": "F", "length_ang": 1.734, "bond_order": 0.66, "charge": -0.53, "hydrogen_bonds_accepted": 1, "angle_from_the_leaving_atom": 114}, {"atoms": "Ge6–O12", "group": "OH₂", "length_ang": 3.459, "bond_order": 0, "charge": -0.72, "hydrogen_bonds_accepted": 1, "angle_from_the_leaving_atom": 63}], "other_imaginary_modes_counted_as_real_per_cm": ["20i"]}, {"point": "intermediate 1", "what": "an adduct", "molecules": "Ge₂H₅O₅F₃ + F⁻ + 2 H₃O⁺ + H₂O", "free_energy_at_25_C_kJ_per_mol": {"ωB97M-V": -4.6, "PBE0-D3(BJ)": -2.9, "r²SCAN-D4": -10.9, "LC-ωPBE-D3(BJ)": -1.7, "ωB97M-V in C-PCM": 13.5}, "energy_without_thermal_terms_by_ωB97M-V_kJ_per_mol": -86.6, "centre": "Ge6", "centre's_charge": 1.91, "centre's_neighbours": [{"atoms": "Ge6–O5", "group": "O(Ge), which leaves", "length_ang": 1.767, "bond_order": 0.73, "charge": -0.93, "hydrogen_bonds_accepted": 0}, {"atoms": "Ge6–F7", "group": "F", "length_ang": 1.761, "bond_order": 0.63, "charge": -0.57, "hydrogen_bonds_accepted": 0, "angle_from_the_leaving_atom": 115}, {"atoms": "Ge6–F8", "group": "F", "length_ang": 1.796, "bond_order": 0.57, "charge": -0.6, "hydrogen_bonds_accepted": 0, "angle_from_the_leaving_atom": 97}, {"atoms": "Ge6–F9", "group": "F", "length_ang": 1.764, "bond_order": 0.62, "charge": -0.57, "hydrogen_bonds_accepted": 0, "angle_from_the_leaving_atom": 123}, {"atoms": "Ge6–O11", "group": "OH₂", "length_ang": 1.972, "bond_order": 0.44, "charge": -0.68, "hydrogen_bonds_accepted": 0, "angle_from_the_leaving_atom": 91}], "imaginary_modes_counted_as_real_per_cm": ["36i"]}, {"point": "saddle 2", "what": "Between the two ends of its descents, Ge6–F10 forms and H26 moves from F10 to O14.", "unstable_mode_per_cm": "66i", "that_mode_mostly_changes": ["Ge6–F10"], "free_energy_at_25_C_kJ_per_mol": {"ωB97M-V": 16.7, "PBE0-D3(BJ)": 23.0, "r²SCAN-D4": 10.9, "LC-ωPBE-D3(BJ)": 23.2, "ωB97M-V in C-PCM": 42.1}, "energy_without_thermal_terms_by_ωB97M-V_kJ_per_mol": -64.4, "centre": "Ge6", "centre's_charge": 1.89, "centre's_neighbours": [{"atoms": "Ge6–O5", "group": "O(Ge), which leaves", "length_ang": 1.772, "bond_order": 0.73, "charge": -0.92, "hydrogen_bonds_accepted": 0}, {"atoms": "Ge6–F7", "group": "F", "length_ang": 1.76, "bond_order": 0.61, "charge": -0.58, "hydrogen_bonds_accepted": 0, "angle_from_the_leaving_atom": 109}, {"atoms": "Ge6–F8", "group": "F", "length_ang": 1.77, "bond_order": 0.61, "charge": -0.57, "hydrogen_bonds_accepted": 0, "angle_from_the_leaving_atom": 144}, {"atoms": "Ge6–F9", "group": "F", "length_ang": 1.79, "bond_order": 0.58, "charge": -0.6, "hydrogen_bonds_accepted": 0, "angle_from_the_leaving_atom": 92}, {"atoms": "Ge6–F10", "group": "F", "length_ang": 2.961, "bond_order": 0.05, "charge": -0.57, "hydrogen_bonds_accepted": 2, "angle_from_the_leaving_atom": 76}, {"atoms": "Ge6–O13", "group": "OH₂", "length_ang": 1.992, "bond_order": 0.43, "charge": -0.67, "hydrogen_bonds_accepted": 0, "angle_from_the_leaving_atom": 92}], "other_changing_bonds": [{"atoms": "F10–H26", "length_ang": 1.204, "bond_order": 0.35}, {"atoms": "O14–H26", "length_ang": 1.148, "bond_order": 0.47}]}, {"point": "intermediate 2", "what": "an adduct", "molecules": "Ge₂H₅O₅F₄⁻ + 2 H₃O⁺ + H₂O", "free_energy_at_25_C_kJ_per_mol": {"ωB97M-V": -40.4, "PBE0-D3(BJ)": -26.1, "r²SCAN-D4": -44.7, "LC-ωPBE-D3(BJ)": -30.7, "ωB97M-V in C-PCM": -25.8}, "energy_without_thermal_terms_by_ωB97M-V_kJ_per_mol": -123.8, "centre": "Ge6", "centre's_charge": 1.86, "centre's_neighbours": [{"atoms": "Ge6–O5", "group": "O(Ge), which leaves", "length_ang": 1.866, "bond_order": 0.56, "charge": -0.89, "hydrogen_bonds_accepted": 1}, {"atoms": "Ge6–F7", "group": "F", "length_ang": 1.809, "bond_order": 0.54, "charge": -0.61, "hydrogen_bonds_accepted": 0, "angle_from_the_leaving_atom": 89}, {"atoms": "Ge6–F8", "group": "F", "length_ang": 1.797, "bond_order": 0.56, "charge": -0.61, "hydrogen_bonds_accepted": 0, "angle_from_the_leaving_atom": 173}, {"atoms": "Ge6–F9", "group": "F", "length_ang": 1.835, "bond_order": 0.5, "charge": -0.56, "hydrogen_bonds_accepted": 1, "angle_from_the_leaving_atom": 95}, {"atoms": "Ge6–F10", "group": "F", "length_ang": 1.821, "bond_order": 0.52, "charge": -0.6, "hydrogen_bonds_accepted": 0, "angle_from_the_leaving_atom": 89}, {"atoms": "Ge6–O13", "group": "OH₂", "length_ang": 2.035, "bond_order": 0.37, "charge": -0.66, "hydrogen_bonds_accepted": 0, "angle_from_the_leaving_atom": 87}]}, {"point": "saddle 3", "what": "Between the two ends of its descents, H18 moves from O11 to O5.", "unstable_mode_per_cm": "350i", "that_mode_mostly_changes": ["O11–H18", "O5–H18"], "free_energy_at_25_C_kJ_per_mol": {"ωB97M-V": -48.5, "PBE0-D3(BJ)": -35.0, "r²SCAN-D4": -54.7, "LC-ωPBE-D3(BJ)": -39.0, "ωB97M-V in C-PCM": -34.3}, "energy_without_thermal_terms_by_ωB97M-V_kJ_per_mol": -123.6, "note": "By ωB97M-V, with the thermal terms, it lies under a neighbouring minimum, and so is no barrier from that side.", "centre": "Ge6", "centre's_charge": 1.87, "centre's_neighbours": [{"atoms": "Ge6–O5", "group": "OH(Ge), which leaves", "length_ang": 1.931, "bond_order": 0.47, "charge": -0.83, "hydrogen_bonds_accepted": 0}, {"atoms": "Ge6–F7", "group": "F", "length_ang": 1.793, "bond_order": 0.56, "charge": -0.6, "hydrogen_bonds_accepted": 0, "angle_from_the_leaving_atom": 88}, {"atoms": "Ge6–F8", "group": "F", "length_ang": 1.793, "bond_order": 0.57, "charge": -0.6, "hydrogen_bonds_accepted": 0, "angle_from_the_leaving_atom": 178}, {"atoms": "Ge6–F9", "group": "F", "length_ang": 1.832, "bond_order": 0.5, "charge": -0.57, "hydrogen_bonds_accepted": 1, "angle_from_the_leaving_atom": 89}, {"atoms": "Ge6–F10", "group": "F", "length_ang": 1.805, "bond_order": 0.53, "charge": -0.6, "hydrogen_bonds_accepted": 0, "angle_from_the_leaving_atom": 88}, {"atoms": "Ge6–O13", "group": "OH₂", "length_ang": 2.011, "bond_order": 0.4, "charge": -0.66, "hydrogen_bonds_accepted": 0, "angle_from_the_leaving_atom": 88}], "other_changing_bonds": [{"atoms": "O5–H18", "length_ang": 1.169, "bond_order": 0.45}, {"atoms": "O11–H18", "length_ang": 1.249, "bond_order": 0.38}], "other_imaginary_modes_counted_as_real_per_cm": ["12i"]}, {"point": "intermediate 3", "what": "an adduct", "molecules": "Ge₂H₆O₅F₄ + H₃O⁺ + 2 H₂O", "free_energy_at_25_C_kJ_per_mol": {"ωB97M-V": -38.5, "PBE0-D3(BJ)": -22.7, "r²SCAN-D4": -39.9, "LC-ωPBE-D3(BJ)": -26.0, "ωB97M-V in C-PCM": -12.8}, "energy_without_thermal_terms_by_ωB97M-V_kJ_per_mol": -127.5, "centre": "Ge6", "centre's_charge": 1.88, "centre's_neighbours": [{"atoms": "Ge6–O5", "group": "OH(Ge), which leaves", "length_ang": 1.977, "bond_order": 0.41, "charge": -0.77, "hydrogen_bonds_accepted": 0}, {"atoms": "Ge6–F7", "group": "F", "length_ang": 1.791, "bond_order": 0.57, "charge": -0.6, "hydrogen_bonds_accepted": 0, "angle_from_the_leaving_atom": 176}, {"atoms": "Ge6–F8", "group": "F", "length_ang": 1.792, "bond_order": 0.57, "charge": -0.61, "hydrogen_bonds_accepted": 0, "angle_from_the_leaving_atom": 90}, {"atoms": "Ge6–F9", "group": "F", "length_ang": 1.797, "bond_order": 0.55, "charge": -0.61, "hydrogen_bonds_accepted": 0, "angle_from_the_leaving_atom": 87}, {"atoms": "Ge6–F10", "group": "F", "length_ang": 1.812, "bond_order": 0.52, "charge": -0.6, "hydrogen_bonds_accepted": 0, "angle_from_the_leaving_atom": 84}, {"atoms": "Ge6–O11", "group": "OH₂", "length_ang": 1.994, "bond_order": 0.41, "charge": -0.67, "hydrogen_bonds_accepted": 0, "angle_from_the_leaving_atom": 89}]}, {"point": "saddle 4", "what": "Between the two ends of its descents, Ge6–O5 breaks and H19 moves from O13 to O12.", "unstable_mode_per_cm": "58i", "that_mode_mostly_changes": ["O5–Ge6"], "free_energy_at_25_C_kJ_per_mol": {"ωB97M-V": 0.2, "PBE0-D3(BJ)": 10.7, "r²SCAN-D4": -5.4, "LC-ωPBE-D3(BJ)": 11.3, "ωB97M-V in C-PCM": 20.7}, "energy_without_thermal_terms_by_ωB97M-V_kJ_per_mol": -84.6, "centre": "Ge6", "centre's_charge": 1.88, "centre's_neighbours": [{"atoms": "Ge6–O5", "group": "OH(Ge), which leaves", "length_ang": 2.498, "bond_order": 0.15, "charge": -0.78, "hydrogen_bonds_accepted": 1}, {"atoms": "Ge6–F7", "group": "F", "length_ang": 1.82, "bond_order": 0.53, "charge": -0.59, "hydrogen_bonds_accepted": 1, "angle_from_the_leaving_atom": 83}, {"atoms": "Ge6–F8", "group": "F", "length_ang": 1.827, "bond_order": 0.51, "charge": -0.58, "hydrogen_bonds_accepted": 1, "angle_from_the_leaving_atom": 86}, {"atoms": "Ge6–F9", "group": "F", "length_ang": 1.783, "bond_order": 0.59, "charge": -0.58, "hydrogen_bonds_accepted": 0, "angle_from_the_leaving_atom": 76}, {"atoms": "Ge6–F10", "group": "F", "length_ang": 1.771, "bond_order": 0.6, "charge": -0.59, "hydrogen_bonds_accepted": 0, "angle_from_the_leaving_atom": 175}, {"atoms": "Ge6–O13", "group": "OH", "length_ang": 1.818, "bond_order": 0.65, "charge": -0.79, "hydrogen_bonds_accepted": 1, "angle_from_the_leaving_atom": 82}], "other_changing_bonds": [{"atoms": "O12–H19", "length_ang": 1.058, "bond_order": 0.59}, {"atoms": "O13–H19", "length_ang": 1.428, "bond_order": 0.23}]}, {"point": "the products' complex", "molecules": "GeH₄O₂F₄ + GeH₄O₄ + H₃O⁺ + H₂O", "free_energy_at_25_C_kJ_per_mol": {"ωB97M-V": -39.3, "PBE0-D3(BJ)": -27.0, "r²SCAN-D4": -40.9, "LC-ωPBE-D3(BJ)": -29.6, "ωB97M-V in C-PCM": -7.1}, "energy_without_thermal_terms_by_ωB97M-V_kJ_per_mol": -129.4, "centre": "Ge6", "centre's_charge": 1.88, "centre's_neighbours": [{"atoms": "Ge6–O5", "group": "OH(Ge), which leaves", "length_ang": 3.986, "bond_order": 0, "charge": -0.81, "hydrogen_bonds_accepted": 1}, {"atoms": "Ge6–F7", "group": "F", "length_ang": 1.799, "bond_order": 0.56, "charge": -0.61, "hydrogen_bonds_accepted": 0}, {"atoms": "Ge6–F8", "group": "F", "length_ang": 1.792, "bond_order": 0.57, "charge": -0.61, "hydrogen_bonds_accepted": 0}, {"atoms": "Ge6–F9", "group": "F", "length_ang": 1.797, "bond_order": 0.55, "charge": -0.61, "hydrogen_bonds_accepted": 0}, {"atoms": "Ge6–F10", "group": "F", "length_ang": 1.798, "bond_order": 0.55, "charge": -0.61, "hydrogen_bonds_accepted": 0}, {"atoms": "Ge6–O11", "group": "OH₂", "length_ang": 1.944, "bond_order": 0.45, "charge": -0.68, "hydrogen_bonds_accepted": 0}, {"atoms": "Ge6–O12", "group": "OH₂", "length_ang": 2.056, "bond_order": 0.36, "charge": -0.65, "hydrogen_bonds_accepted": 1}]}], "barrier": {"at_25_C_kJ_per_mol": {"ωB97M-V": 40.6, "PBE0-D3(BJ)": 36.9, "r²SCAN-D4": 39.3, "LC-ωPBE-D3(BJ)": 42.1, "ωB97M-V in C-PCM": 48.5}, "range_over_the_methods_kJ_per_mol": 11.6, "that_range_as_percent_of_ωB97M-V's_barrier": 29, "by_ωB97M-V_it_runs": "from intermediate 2 to saddle 4", "its_parts_by_ωB97M-V_kJ_per_mol": {"energy_in_a_vacuum": 42.5, "the_continuum": -3.3, "zero_point_energy": -0.9, "thermal_enthalpy": -3.1, "minus_T_times_entropy": 5.4}, "the_same_rise_by_the_structures'_B3LYP-D4_kJ_per_mol": 37.1}, "rates": [{"celsius": 25, "barrier_by_ωB97M-V_kJ_per_mol": 40.6, "log10_of_the_rate_per_second_with_1_mol_per_L_of_etchant_with_its_parts_together": {"ωB97M-V": 5.7, "PBE0-D3(BJ)": 6.3, "r²SCAN-D4": 5.9, "LC-ωPBE-D3(BJ)": 5.4, "ωB97M-V in C-PCM": 4.3}}, {"celsius": 80, "barrier_by_ωB97M-V_kJ_per_mol": 41.5, "log10_of_the_rate_per_second_with_1_mol_per_L_of_etchant_with_its_parts_together": {"ωB97M-V": 6.7, "PBE0-D3(BJ)": 7.3, "r²SCAN-D4": 6.9, "LC-ωPBE-D3(BJ)": 6.5, "ωB97M-V in C-PCM": 4.0}}], "another_path": {"mechanism": "associative: the centre takes a new group, and the bond breaks afterwards", "points": ["the reactants' complex", {"point": "held point 1", "what": "No lower saddle was found for this part, in which Ge6–F10 forms and H18 moves from F10 to O12. In its place this is the structure relaxed with Ge6–F10 held apart, from which DFT falls to the bonded side when it's let go.", "force_left_on_that_bond_eV_per_ang": 0.04, "free_energy_at_25_C_kJ_per_mol": {"ωB97M-V": 27.3, "PBE0-D3(BJ)": 25.0, "r²SCAN-D4": 22.8, "LC-ωPBE-D3(BJ)": 30.6, "ωB97M-V in C-PCM": 42.0}, "energy_without_thermal_terms_by_ωB97M-V_kJ_per_mol": -43.6, "note": "By ωB97M-V, with the thermal terms, it lies under a neighbouring minimum, and so is no barrier from that side.", "centre": "Ge6", "centre's_charge": 2.0, "centre's_neighbours": [{"atoms": "Ge6–O5", "group": "O(Ge), which leaves", "length_ang": 1.728, "bond_order": 0.82, "charge": -0.9, "hydrogen_bonds_accepted": 1}, {"atoms": "Ge6–F7", "group": "F", "length_ang": 1.731, "bond_order": 0.68, "charge": -0.54, "hydrogen_bonds_accepted": 0, "angle_from_the_leaving_atom": 112}, {"atoms": "Ge6–F8", "group": "F", "length_ang": 1.727, "bond_order": 0.68, "charge": -0.53, "hydrogen_bonds_accepted": 0, "angle_from_the_leaving_atom": 115}, {"atoms": "Ge6–F9", "group": "F", "length_ang": 1.725, "bond_order": 0.69, "charge": -0.53, "hydrogen_bonds_accepted": 0, "angle_from_the_leaving_atom": 110}, {"atoms": "Ge6–F10", "group": "FH", "length_ang": 3.369, "bond_order": 0, "charge": -0.57, "hydrogen_bonds_accepted": 1, "angle_from_the_leaving_atom": 82}]}, {"point": "intermediate 4", "what": "an adduct", "molecules": "Ge₂H₃O₄F₄⁻ + 2 H₃O⁺ + 2 H₂O", "free_energy_at_25_C_kJ_per_mol": {"ωB97M-V": -24.1, "PBE0-D3(BJ)": -18.3, "r²SCAN-D4": -28.2, "LC-ωPBE-D3(BJ)": -15.0, "ωB97M-V in C-PCM": -2.1}, "energy_without_thermal_terms_by_ωB97M-V_kJ_per_mol": -111.8, "centre": "Ge6", "centre's_charge": 1.92, "centre's_neighbours": [{"atoms": "Ge6–O5", "group": "O(Ge), which leaves", "length_ang": 1.77, "bond_order": 0.73, "charge": -0.93, "hydrogen_bonds_accepted": 0}, {"atoms": "Ge6–F7", "group": "F", "length_ang": 1.808, "bond_order": 0.55, "charge": -0.6, "hydrogen_bonds_accepted": 0, "angle_from_the_leaving_atom": 94}, {"atoms": "Ge6–F8", "group": "F", "length_ang": 1.781, "bond_order": 0.58, "charge": -0.56, "hydrogen_bonds_accepted": 1, "angle_from_the_leaving_atom": 121}, {"atoms": "Ge6–F9", "group": "F", "length_ang": 1.761, "bond_order": 0.63, "charge": -0.57, "hydrogen_bonds_accepted": 0, "angle_from_the_leaving_atom": 121}, {"atoms": "Ge6–F10", "group": "F", "length_ang": 1.845, "bond_order": 0.49, "charge": -0.58, "hydrogen_bonds_accepted": 1, "angle_from_the_leaving_atom": 89}]}, {"point": "saddle 5", "what": "Between the two ends of its descents, Ge6–O14 forms.", "unstable_mode_per_cm": "82i", "that_mode_mostly_changes": ["Ge6–O14"], "free_energy_at_25_C_kJ_per_mol": {"ωB97M-V": 0.7, "PBE0-D3(BJ)": 12.0, "r²SCAN-D4": -3.9, "LC-ωPBE-D3(BJ)": 11.6, "ωB97M-V in C-PCM": 19.8}, "energy_without_thermal_terms_by_ωB97M-V_kJ_per_mol": -87.4, "centre": "Ge6", "centre's_charge": 1.9, "centre's_neighbours": [{"atoms": "Ge6–O5", "group": "O(Ge), which leaves", "length_ang": 1.822, "bond_order": 0.64, "charge": -0.89, "hydrogen_bonds_accepted": 1}, {"atoms": "Ge6–F7", "group": "F", "length_ang": 1.803, "bond_order": 0.55, "charge": -0.59, "hydrogen_bonds_accepted": 0, "angle_from_the_leaving_atom": 90}, {"atoms": "Ge6–F8", "group": "F", "length_ang": 1.759, "bond_order": 0.61, "charge": -0.58, "hydrogen_bonds_accepted": 0, "angle_from_the_leaving_atom": 106}, {"atoms": "Ge6–F9", "group": "F", "length_ang": 1.775, "bond_order": 0.61, "charge": -0.58, "hydrogen_bonds_accepted": 0, "angle_from_the_leaving_atom": 150}, {"atoms": "Ge6–F10", "group": "F", "length_ang": 1.828, "bond_order": 0.52, "charge": -0.58, "hydrogen_bonds_accepted": 1, "angle_from_the_leaving_atom": 87}, {"atoms": "Ge6–O14", "group": "OH₂", "length_ang": 2.948, "bond_order": 0.06, "charge": -0.7, "hydrogen_bonds_accepted": 1, "angle_from_the_leaving_atom": 76}]}, "intermediate 2", "saddle 3", "intermediate 3", "saddle 4", "the products' complex"], "barrier_at_25_C_kJ_per_mol": {"ωB97M-V": 40.6, "PBE0-D3(BJ)": 36.9, "r²SCAN-D4": 39.3, "LC-ωPBE-D3(BJ)": 42.1, "ωB97M-V in C-PCM": 48.5}}, "other_minima": [{"point": "intermediate 5", "what": "an adduct", "molecules": "Ge₂H₇O₆F₃ + HF + H₃O⁺ + H₂O", "free_energy_at_25_C_kJ_per_mol": {"ωB97M-V": -19.8, "PBE0-D3(BJ)": -3.8, "r²SCAN-D4": -21.3, "LC-ωPBE-D3(BJ)": -8.4, "ωB97M-V in C-PCM": -7.6}, "energy_without_thermal_terms_by_ωB97M-V_kJ_per_mol": -104.9, "centre": "Ge6", "centre's_charge": 1.84, "centre's_neighbours": [{"atoms": "Ge6–O5", "group": "O(Ge), which leaves", "length_ang": 1.873, "bond_order": 0.55, "charge": -0.89, "hydrogen_bonds_accepted": 1}, {"atoms": "Ge6–F7", "group": "F", "length_ang": 1.793, "bond_order": 0.56, "charge": -0.61, "hydrogen_bonds_accepted": 0, "angle_from_the_leaving_atom": 89}, {"atoms": "Ge6–F8", "group": "F", "length_ang": 1.81, "bond_order": 0.53, "charge": -0.61, "hydrogen_bonds_accepted": 0, "angle_from_the_leaving_atom": 91}, {"atoms": "Ge6–F9", "group": "F", "length_ang": 1.798, "bond_order": 0.56, "charge": -0.6, "hydrogen_bonds_accepted": 0, "angle_from_the_leaving_atom": 176}, {"atoms": "Ge6–O11", "group": "OH₂", "length_ang": 1.958, "bond_order": 0.45, "charge": -0.66, "hydrogen_bonds_accepted": 0, "angle_from_the_leaving_atom": 92}, {"atoms": "Ge6–O14", "group": "OH₂", "length_ang": 2.009, "bond_order": 0.41, "charge": -0.66, "hydrogen_bonds_accepted": 0, "angle_from_the_leaving_atom": 88}]}, {"point": "intermediate 6", "what": "an adduct", "molecules": "Ge₂H₅O₅F₄⁻ + 2 H₃O⁺ + H₂O", "free_energy_at_25_C_kJ_per_mol": {"ωB97M-V": -25.1, "PBE0-D3(BJ)": -12.5, "r²SCAN-D4": -32.0, "LC-ωPBE-D3(BJ)": -17.0, "ωB97M-V in C-PCM": -1.8}, "energy_without_thermal_terms_by_ωB97M-V_kJ_per_mol": -108.0, "centre": "Ge6", "centre's_charge": 1.86, "centre's_neighbours": [{"atoms": "Ge6–O5", "group": "OH(Ge), which leaves", "length_ang": 2.002, "bond_order": 0.39, "charge": -0.78, "hydrogen_bonds_accepted": 0}, {"atoms": "Ge6–F7", "group": "F", "length_ang": 1.802, "bond_order": 0.56, "charge": -0.61, "hydrogen_bonds_accepted": 0, "angle_from_the_leaving_atom": 177}, {"atoms": "Ge6–F8", "group": "F", "length_ang": 1.804, "bond_order": 0.55, "charge": -0.61, "hydrogen_bonds_accepted": 0, "angle_from_the_leaving_atom": 89}, {"atoms": "Ge6–F9", "group": "F", "length_ang": 1.83, "bond_order": 0.5, "charge": -0.6, "hydrogen_bonds_accepted": 1, "angle_from_the_leaving_atom": 85}, {"atoms": "Ge6–F10", "group": "F", "length_ang": 1.805, "bond_order": 0.54, "charge": -0.62, "hydrogen_bonds_accepted": 0, "angle_from_the_leaving_atom": 87}, {"atoms": "Ge6–O12", "group": "OH", "length_ang": 1.916, "bond_order": 0.51, "charge": -0.75, "hydrogen_bonds_accepted": 2, "angle_from_the_leaving_atom": 87}]}], "ways_into_side_wells": [{"from": "intermediate 1", "to": "intermediate 5", "point": "saddle 6", "what": "Between the two ends of its descents, Ge6–O12 forms.", "unstable_mode_per_cm": "67i", "that_mode_mostly_changes": ["Ge6–O12"], "free_energy_at_25_C_kJ_per_mol": {"ωB97M-V": 20.1, "PBE0-D3(BJ)": 28.4, "r²SCAN-D4": 22.8, "LC-ωPBE-D3(BJ)": 28.0, "ωB97M-V in C-PCM": 29.9}, "energy_without_thermal_terms_by_ωB97M-V_kJ_per_mol": -59.9, "centre": "Ge6", "centre's_charge": 1.89, "centre's_neighbours": [{"atoms": "Ge6–O5", "group": "O(Ge), which leaves", "length_ang": 1.781, "bond_order": 0.72, "charge": -0.92, "hydrogen_bonds_accepted": 0}, {"atoms": "Ge6–F7", "group": "F", "length_ang": 1.788, "bond_order": 0.58, "charge": -0.6, "hydrogen_bonds_accepted": 0, "angle_from_the_leaving_atom": 92}, {"atoms": "Ge6–F8", "group": "F", "length_ang": 1.765, "bond_order": 0.61, "charge": -0.58, "hydrogen_bonds_accepted": 0, "angle_from_the_leaving_atom": 109}, {"atoms": "Ge6–F9", "group": "F", "length_ang": 1.768, "bond_order": 0.61, "charge": -0.57, "hydrogen_bonds_accepted": 0, "angle_from_the_leaving_atom": 142}, {"atoms": "Ge6–O12", "group": "OH₂", "length_ang": 2.825, "bond_order": 0.07, "charge": -0.69, "hydrogen_bonds_accepted": 1, "angle_from_the_leaving_atom": 74}, {"atoms": "Ge6–O14", "group": "OH₂", "length_ang": 1.991, "bond_order": 0.43, "charge": -0.68, "hydrogen_bonds_accepted": 0, "angle_from_the_leaving_atom": 93}]}], "net_reaction": {"about": "That bond's reaction with the neutral reagent, between separate molecules in the continuum with no explicit water, each at 1 mol/L but for water, which is pure. Against eight measured equilibria, ωB97M-V's net reactions are 28 kJ/mol (109%) too favourable for the four in which HF replaces a borate's OH, and 6 (47%) off on average for the rest. Against the NBS tables (Wagman et al., J. Phys. Chem. Ref. Data 11, Suppl. 2, 1982), ωB97M-V in SMD hydrates a lone HF 14 kJ/mol (43%) too weakly, and a water 4 kJ/mol (16%) too strongly, which by itself makes the side with HF too high.", "smiles": "F + [OH][Ge]([OH])([OH])[O][Ge]([F])([F])[F] >> [F][Ge]([F])([F])[F] + [OH][Ge]([OH])([OH])[OH]", "free_energy_at_25_C_kJ_per_mol": {"ωB97M-V": -7.0, "PBE0-D3(BJ)": -6.4, "r²SCAN-D4": -10.4, "LC-ωPBE-D3(BJ)": -5.6, "CCSD(T)": -4.1, "ωB97M-V in C-PCM": -0.6}, "energy_without_thermal_terms_by_ωB97M-V_kJ_per_mol": 3.6}, "other_saddles_or_held_points": {"about": "These are the structures' own B3LYP-D4 energies, with no thermal terms, above the reactants' complex. None is on the paths above.", "list": [{"between": ["intermediate 6", "intermediate 3"], "is_a_saddle": true, "energy_kJ_per_mol": -45.3, "changing_bonds_ang": ["O–H 1.18", "O–H 1.24"]}, {"between": ["intermediate 3", "intermediate 1"], "is_a_saddle": true, "energy_kJ_per_mol": 5.2, "changing_bonds_ang": ["Ge–F 2.65", "F–H 1.00", "O–H 1.02", "O–H 1.46"]}]}, "starts_in_the_search": 8833, "series": ["Ge–OGe(OH)₃, with OH or F on the centre, in which what changes is the number of F groups on the centre", "MF₃–OM(OH)₃, in which what changes is the element M", "GeF₃–OGe(OH)₃ with each etchant"], "structures_ang": {"the separate cluster": ["O -0.801 -0.196 1.585", "Ge 0.491 0.680 0.755", "O 0.388 2.438 0.768", "O 2.125 0.389 1.344", "O 0.348 0.108 -0.941", "Ge -0.622 -1.066 -1.737", "F -0.204 -1.119 -3.414", "F -2.323 -0.745 -1.677", "F -0.423 -2.680 -1.141", "H -0.828 -0.021 2.542", "H -0.475 2.767 0.465", "H 2.325 -0.556 1.452"], "the reactants' complex": ["O 1.734 0.934 -2.070", "Ge 0.322 -0.078 -2.242", "O 0.506 -1.748 -1.631", "O -0.149 0.031 -3.930", "O -0.953 0.563 -1.137", "Ge -2.519 -0.017 -0.695", "F -3.276 1.128 0.354", "F -3.572 -0.233 -2.051", "F -2.513 -1.525 0.148", "F -0.147 -1.751 2.562", "O 2.436 0.717 0.573", "O -1.121 0.376 2.847", "O 0.109 1.972 1.113", "O 1.617 -1.698 0.753", "H 2.107 0.893 -1.153", "H 0.960 -2.343 -2.254", "H -0.930 -0.507 -4.146", "H 1.171 -1.819 -0.144", "H 3.262 1.008 0.991", "H -0.699 1.022 2.208", "H 1.707 1.293 0.917", "H -0.619 -0.770 2.684", "H -2.070 0.362 2.640", "H -0.271 1.739 0.242", "H 0.006 2.932 1.205", "H 0.901 -1.737 1.471", "H 2.002 -0.743 0.745"], "saddle 1": ["O 1.895 -0.479 -0.003", "Ge 1.525 0.405 1.513", "O 2.370 -0.217 2.919", "O 1.895 2.113 1.458", "O -0.229 0.087 1.661", "Ge -1.699 0.940 1.428", "F -2.907 0.336 2.506", "F -1.604 2.647 1.699", "F -2.375 0.764 -0.159", "F 0.834 3.203 -0.785", "O -0.056 -1.943 -1.038", "O -1.734 -2.463 0.812", "O -1.158 -0.175 -2.583", "O 1.158 1.248 -2.128", "H 2.812 -0.804 -0.060", "H 2.273 -1.178 3.032", "H 1.512 2.565 0.667", "H 0.943 2.368 -1.397", "H -0.722 -2.171 -0.283", "H -0.515 -1.297 -1.676", "H 0.718 -1.448 -0.632", "H -2.063 -3.377 0.804", "H -1.326 -2.344 1.686", "H -1.907 0.216 -2.101", "H -1.497 -0.436 -3.454", "H 0.303 0.832 -2.391", "H 1.553 0.608 -1.497"], "intermediate 1": ["O -0.083 2.583 -0.001", "Ge -0.761 1.451 1.204", "O -2.255 0.660 0.651", "O -1.134 2.241 2.733", "O 0.350 0.102 1.308", "Ge 2.038 -0.191 0.876", "F 2.811 -1.493 1.774", "F 2.752 1.047 1.964", "F 2.813 0.561 -0.519", "F 0.080 -0.655 -2.321", "O 1.501 -1.593 -0.402", "O 0.419 1.727 -2.392", "O -0.528 -3.070 0.539", "O -1.877 -1.369 -0.939", "H -0.483 3.471 0.019", "H -3.011 1.257 0.516", "H -0.408 2.800 3.059", "H 0.277 0.667 -2.372", "H -0.680 -3.012 1.497", "H 1.022 -1.218 -1.207", "H 0.849 -2.235 0.000", "H 0.231 2.092 -1.460", "H 1.356 1.906 -2.591", "H -1.457 -2.072 -0.345", "H -0.591 -4.014 0.316", "H -1.128 -1.058 -1.565", "H -2.101 -0.582 -0.342"], "saddle 2": ["O 2.854 -1.821 1.649", "Ge 1.806 -0.982 0.511", "O 2.773 -0.626 -0.929", "O 0.299 -1.895 0.163", "O 1.245 0.586 1.045", "Ge -0.222 1.469 1.504", "F -0.279 1.610 3.257", "F -1.741 2.142 0.896", "F 0.582 3.044 1.228", "F -0.239 1.517 -1.456", "O -3.403 -0.343 -0.006", "O -1.325 -0.689 -1.579", "O -1.290 -0.209 1.609", "O 1.976 1.499 -2.248", "H 2.383 -2.133 2.441", "H 3.212 -1.391 -1.338", "H 0.387 -2.865 0.189", "H 2.460 2.283 -1.935", "H -3.945 0.445 -0.179", "H -2.192 -0.595 -1.070", "H -4.028 -1.077 0.120", "H -0.733 -1.266 -1.013", "H -0.879 0.248 -1.573", "H -0.832 -1.015 1.267", "H -2.162 -0.175 1.117", "H 0.896 1.539 -1.861", "H 2.393 0.699 -1.809"], "intermediate 2": ["O 3.101 -0.052 -0.318", "Ge 1.645 0.931 -0.472", "O 2.205 2.560 -0.095", "O 0.919 0.792 -2.107", "O 0.366 0.337 0.602", "Ge -1.141 1.272 1.185", "F -1.531 -0.121 2.270", "F -2.457 2.257 1.910", "F -2.245 0.620 -0.127", "F -0.642 2.677 0.138", "O 0.155 -2.111 1.006", "O -1.243 -0.572 -2.173", "O 0.034 2.064 2.646", "O -0.640 -2.982 -1.317", "H 2.981 -0.958 -0.649", "H 1.440 3.148 0.042", "H 1.539 0.888 -2.849", "H 0.279 -1.074 0.837", "H -0.566 -2.193 1.658", "H -0.356 -0.066 -2.249", "H -0.168 -2.519 0.133", "H -1.712 -0.145 -1.395", "H -1.026 -1.522 -1.900", "H 0.813 1.525 2.876", "H -0.425 2.271 3.480", "H -1.390 -3.602 -1.308", "H 0.063 -3.425 -1.823"], "saddle 3": ["O 0.835 1.023 -1.896", "Ge 1.569 0.728 -0.304", "O 2.833 -0.474 -0.533", "O 2.089 2.162 0.604", "O 0.270 0.091 0.744", "Ge -1.194 1.134 1.450", "F -1.287 -0.028 2.812", "F -2.508 2.136 2.147", "F -2.354 0.185 0.398", "F -0.891 2.335 0.138", "O 0.012 -2.312 0.715", "O -1.462 -0.256 -2.014", "O 0.152 2.213 2.485", "O -0.749 -2.732 -1.859", "H 1.446 0.904 -2.644", "H 3.413 -0.568 0.242", "H 2.387 2.914 0.063", "H 0.129 -1.069 0.747", "H -0.694 -2.589 1.323", "H -0.596 0.267 -2.056", "H -0.288 -2.562 -0.199", "H -1.861 -0.073 -1.114", "H -1.205 -1.247 -2.017", "H 0.964 2.383 1.934", "H 0.452 1.793 3.312", "H -0.012 -2.976 -2.445", "H -1.451 -3.381 -2.035"], "intermediate 3": ["O 1.468 -1.955 -0.134", "Ge 1.194 -0.631 -1.273", "O -0.095 -1.299 -2.296", "O 2.590 0.019 -2.112", "O 0.487 0.805 -0.417", "Ge 1.215 1.687 1.196", "F 1.838 2.372 2.728", "F 2.254 2.721 0.165", "F -0.179 2.817 1.108", "F 2.417 0.331 1.182", "O 0.060 0.498 2.303", "O -0.881 -1.773 1.326", "O -2.270 -1.271 -0.789", "O -2.044 1.325 -0.844", "H 2.101 -1.679 0.555", "H -0.193 -0.850 -3.154", "H 3.151 -0.674 -2.503", "H -0.057 -2.128 0.919", "H -0.677 0.970 2.729", "H -0.321 -0.352 1.915", "H -0.476 1.036 -0.632", "H -1.176 -2.422 1.986", "H -1.824 -1.519 0.100", "H -2.366 -0.265 -0.774", "H -1.549 -1.421 -1.476", "H -2.277 1.767 -1.678", "H -2.387 1.893 -0.133"], "saddle 4": ["O -1.601 -1.448 0.341", "Ge -0.281 -2.100 -0.651", "O -0.856 -3.131 -1.960", "O 0.889 -3.056 0.249", "O 0.533 -0.608 -1.279", "Ge 2.327 0.515 0.048", "F 2.934 -1.187 0.258", "F 1.465 2.083 -0.326", "F 2.949 0.510 -1.623", "F 3.698 1.288 0.859", "O -2.404 1.108 0.416", "O -0.684 1.742 2.225", "O 1.125 0.260 1.388", "O -0.821 1.646 -1.497", "H -2.153 -2.140 0.744", "H -1.665 -2.793 -2.380", "H 1.713 -2.541 0.391", "H -0.049 2.098 -1.060", "H 0.119 1.142 1.885", "H -3.356 1.295 0.435", "H -2.281 0.121 0.397", "H 0.987 -0.785 -2.124", "H -1.450 1.588 1.570", "H 1.292 -0.541 1.911", "H -0.419 2.678 2.167", "H -1.550 1.543 -0.773", "H -0.461 0.715 -1.612"], "the products' complex": ["O 0.081 0.571 -2.537", "Ge 1.031 1.654 -1.483", "O 1.675 3.072 -2.301", "O 2.224 0.503 -0.842", "O 0.106 2.211 -0.072", "Ge 0.354 -0.895 2.414", "F 1.539 -2.066 3.091", "F -0.334 -0.456 4.010", "F 1.548 0.449 2.419", "F -0.864 -2.184 2.118", "O -0.856 0.326 1.507", "O 1.093 -1.400 0.564", "O -0.810 -1.558 -1.358", "O -2.830 -0.770 0.048", "H -0.576 1.030 -3.089", "H 2.098 2.862 -3.152", "H 2.987 0.929 -0.414", "H -3.453 -0.153 -0.371", "H -0.473 1.053 0.931", "H -0.529 2.924 -0.260", "H -1.623 -0.085 1.019", "H 1.674 -2.181 0.613", "H 1.616 -0.673 0.093", "H -0.508 -0.743 -1.891", "H -0.126 -1.659 -0.639", "H -3.371 -1.463 0.461", "H -1.672 -1.296 -0.881"], "held point 1": ["O -1.594 -1.482 -0.538", "Ge -1.668 0.202 -1.064", "O -0.527 0.630 -2.353", "O -3.350 0.603 -1.382", "O -0.988 1.075 0.344", "Ge -0.254 2.626 0.549", "F -1.432 3.895 0.594", "F 0.864 3.086 -0.685", "F 0.565 2.682 2.066", "F 2.551 0.762 0.489", "O 0.955 -2.464 -0.365", "O 1.966 -0.224 -1.572", "O 1.590 -1.218 1.802", "O -0.693 -0.548 2.695", "H -2.280 -2.041 -0.941", "H -0.806 0.345 -3.240", "H -3.467 1.474 -1.800", "H 2.279 0.348 -0.499", "H -1.003 0.043 1.980", "H 1.079 -3.417 -0.499", "H -0.008 -2.275 -0.471", "H 1.699 -1.135 -1.292", "H 1.137 0.173 -1.935", "H 0.684 -0.939 2.223", "H 1.366 -1.812 1.003", "H 2.001 -0.391 1.397", "H -0.666 0.003 3.494"], "intermediate 4": ["O -2.062 1.783 0.761", "Ge -0.498 1.460 1.537", "O -0.412 -0.210 2.186", "O -0.225 2.681 2.779", "O 0.552 1.484 0.128", "Ge 2.266 1.080 -0.056", "F 2.602 1.096 1.721", "F 2.804 -0.617 -0.126", "F 3.481 2.326 -0.327", "F 2.013 1.007 -1.882", "O 0.923 -2.407 -1.068", "O -1.176 -1.937 0.406", "O 0.007 -0.488 -2.565", "O -2.180 -0.141 -1.206", "H -2.812 1.808 1.379", "H -0.765 -0.306 3.088", "H 0.577 2.512 3.304", "H 0.705 0.204 -2.374", "H 1.181 -3.293 -1.372", "H 1.725 -1.981 -0.699", "H -0.344 -2.221 -0.097", "H -0.873 -1.341 1.173", "H -1.676 -1.319 -0.226", "H 0.348 -1.326 -2.102", "H -0.854 -0.235 -2.082", "H -3.024 -0.257 -1.673", "H -2.281 0.639 -0.605"], "saddle 5": ["O -0.658 0.568 2.513", "Ge 0.636 -0.376 1.746", "O 1.124 -1.646 2.869", "O 1.928 0.768 1.322", "O 0.163 -0.955 0.126", "Ge -1.378 -1.799 -0.355", "F -1.736 -2.119 1.383", "F -0.912 -3.437 -0.798", "F -3.124 -1.744 -0.669", "F -1.136 -1.103 -2.027", "O 1.954 -0.598 -1.661", "O -0.862 1.540 -1.739", "O 1.644 1.876 -1.125", "O -2.226 0.950 0.288", "H -1.170 0.056 3.163", "H 1.722 -2.299 2.468", "H 2.344 1.182 2.097", "H 1.966 0.425 -1.638", "H 1.662 -0.885 -2.546", "H 1.219 -0.840 -0.977", "H -0.858 0.614 -2.092", "H -1.420 1.447 -0.866", "H 0.099 1.761 -1.490", "H 1.799 1.711 -0.160", "H 2.170 2.648 -1.389", "H -3.142 1.255 0.380", "H -1.808 1.000 1.178"], "intermediate 5": ["O -2.059 0.627 1.779", "Ge -0.324 0.266 2.064", "O 0.537 1.623 2.782", "O -0.086 -1.256 2.957", "O 0.443 0.010 0.499", "Ge 0.194 -1.493 -0.590", "F 1.764 -1.148 -1.384", "F -1.405 -1.819 0.192", "F 0.036 -2.998 -1.561", "F -2.706 0.931 -0.606", "O -0.763 -0.439 -1.934", "O 1.450 1.993 -0.660", "O 0.785 1.399 -3.087", "O 1.088 -2.575 0.847", "H -2.433 1.290 2.385", "H 0.256 1.826 3.691", "H -0.903 -1.625 3.336", "H -1.513 0.068 -1.532", "H -0.200 0.224 -2.434", "H 0.346 2.087 -3.614", "H 1.260 1.837 -1.649", "H 2.417 2.005 -0.534", "H -2.475 0.831 0.350", "H 1.499 1.046 -3.646", "H 1.057 1.167 -0.143", "H 0.998 -3.540 0.745", "H 0.739 -2.336 1.747"], "intermediate 6": ["O -0.425 0.020 -2.456", "Ge -1.144 1.266 -1.398", "O -2.892 1.248 -1.281", "O -0.716 2.899 -1.881", "O -0.406 0.862 0.203", "Ge -1.130 -0.365 1.609", "F -1.766 -1.546 2.813", "F -2.345 0.894 2.048", "F -2.250 -0.947 0.284", "F 0.070 0.365 2.742", "O 0.096 -2.266 -1.409", "O 0.186 -1.627 1.020", "O 2.076 1.681 0.509", "O 2.566 -0.821 0.948", "H -0.744 0.037 -3.376", "H -3.174 0.461 -0.774", "H 0.189 2.971 -2.228", "H 0.525 1.223 0.346", "H -0.133 -1.394 -1.892", "H 0.101 -2.041 -0.382", "H -0.626 -2.899 -1.580", "H 1.578 -1.180 1.024", "H 0.137 -2.430 1.567", "H 2.242 2.312 1.229", "H 2.471 2.071 -0.289", "H 3.021 -0.978 1.796", "H 2.495 0.184 0.808"], "saddle 6": ["O 2.272 0.370 2.562", "Ge 1.496 0.247 0.970", "O 1.878 1.564 -0.159", "O 1.917 -1.281 0.158", "O -0.210 0.397 1.328", "Ge -1.635 1.109 0.531", "F -2.705 0.688 1.901", "F -1.671 2.841 0.868", "F -2.921 0.746 -0.627", "F 1.446 1.939 4.359", "O -0.031 -2.124 -1.402", "O -1.900 -1.691 0.268", "O -0.630 -0.232 -3.104", "O -0.616 1.535 -1.126", "H 3.242 0.286 2.550", "H 2.682 1.423 -0.689", "H 2.177 -1.991 0.772", "H 1.763 1.345 3.661", "H -0.814 -2.022 -0.739", "H -0.197 -1.436 -2.125", "H 0.786 -1.838 -0.885", "H -1.732 -2.096 1.134", "H -2.791 -1.978 0.012", "H -1.483 -0.381 -3.548", "H 0.002 -0.017 -3.810", "H -0.674 0.881 -1.886", "H 0.350 1.714 -0.974"]}, "run_times": ["search by a learned potential (OrbMol-v2) plus a model of solvation (27 atoms): 1,017 s on 32 vCPUs (AMD EPYC).", "convergence of saddles, with the descents to their ends, by B3LYP-D4 in C-PCM water, in PySCF, 13 runs (27 atoms): 426 to 1,575 s each on 16 vCPUs (AMD EPYC, Intel Xeon).", "relaxation of the lowest candidates by B3LYP-D4 in C-PCM water, in PySCF, 12 runs (27 atoms): 38 to 729 s each on 16 vCPUs (AMD EPYC, Intel Xeon).", "vibrations by B3LYP-D4 in C-PCM water, in PySCF, 16 runs (27 atoms): 615 to 1,402 s each on 32 vCPUs (AMD EPYC, Intel Xeon).", "def2-TZVPD single points in PySCF, in four functionals in SMD water, and in ωB97M-V also in C-PCM and a vacuum, 21 runs (27 atoms): 657 to 1,067 s each on 8 vCPUs (AMD EPYC, Intel Xeon).", "search by a learned potential (OrbMol-v2) plus a model of solvation, 3 runs (12 to 15 atoms): 119 to 392 s each on 16 vCPUs (AMD EPYC, Intel Xeon).", "relaxation of the lowest candidates by B3LYP-D4 in C-PCM water, in PySCF (12 atoms): 267 s on 8 vCPUs (AMD EPYC).", "vibrations by B3LYP-D4 in C-PCM water, in PySCF (12 atoms): 195 s on 16 vCPUs (AMD EPYC).", "relaxation of the lowest candidates by B3LYP-D4 in C-PCM water, in PySCF, 8 runs (2 to 15 atoms): 12 to 165 s each on 4 vCPUs (AMD EPYC, Intel Xeon).", "vibrations by B3LYP-D4 in C-PCM water, in PySCF, 4 runs (2 to 15 atoms): 7 to 311 s each on 4 vCPUs (AMD EPYC).", "search by a learned potential (OrbMol-v2) plus a model of solvation, 3 runs (2 to 9 atoms): 11 to 198 s each on 4 vCPUs (AMD EPYC, Intel Xeon).", "def2-TZVPD single points in PySCF, in four functionals in SMD water, and in ωB97M-V also in C-PCM and a vacuum, 5 runs (2 to 15 atoms): 11 to 194 s each on 4 vCPUs (AMD EPYC)."]}